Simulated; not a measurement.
{"series": "Core levels of the products of the adsorption of the disubstituted silanes, SiH2X2, on Si(100)-(2×1), with one NH₂ and one H on each dimer, and every NH₂ on the same side of the row", "what_changes": "the group X", "about": "These values are gathered from the members' own records, and the series may have further members that aren't given here. A pair of members is compared in the methods that have both. The methods disagree on it if two put it in opposite orders, each by more than any stated margin, and it's otherwise too close to tell if one is within that margin. Signs are counted likewise. A percentage is null where the mean size is within the margin. Agreement between methods doesn't show that they're right.", "quantities": [{"quantity": "Si 2p3/2 binding energy from the clean face's vacuum level, in eV", "methods_and_checks": ["Plane-wave PAW DFT in VASP 6.6.1, as the difference of total energies with and without a core hole, corrected on a surface for the hole's periodic images. Each functional takes the same structure, which r²SCAN+rVV10 in our DFT code relaxed, mostly from a learned potential's proposal. Each element's binding energies are tied to one measured line, so the functionals' agreement on their size shows little, and it's their changes between members that test them. The runs have a frozen core, and on our test molecules r²SCAN's 2p shifts of Al, Si, P and S were on average 6 to 7% larger than all-electron PySCF's, by up to 0.6 eV, and some metals' were off by as large a share or more. A small shift whose initial- and final-state parts nearly cancel can be off by a larger one. A member with unlike atoms of an element gives the sort that its note names. Unless the quantity names an element, that atom can be of another element from one member to the next, as the one that binds comes first. Outside metals each face has its own zero, its vacuum level, so a change of binding energy between faces includes that of their potentials, and spectra wouldn't show it as it stands. Members can differ in their site and coverage, and their own records have the known errors."], "members": [{"member": "SiH2Cl2", "note": "2p3/2 of Si in ClH2Si, bonded to 2 H and Cl, and to N of the surface; its sort is unchecked against measurements", "r²SCAN": 106.16, "HSE06": 106.22, "PBEsol": 106.03}, {"member": "SiH2I2", "note": "2p3/2 of Si in H2ISi, bonded to 2 H and I, and to N of the surface; its sort is unchecked against measurements", "r²SCAN": 106.35, "HSE06": 106.44, "PBEsol": 106.19}], "agreement": {"margin": 0.1, "all methods": {"on_each_member's_sign": {"agree": 2, "disagree": 0}, "on_each_pair's_order": {"agree": 1, "disagree": 0}}, "HSE06 against r²SCAN": {"on_each_member's_sign": {"agree": 2, "disagree": 0}, "on_each_pair's_order": {"agree": 1, "disagree": 0}, "mean_difference": 0.075, "mean_absolute_difference_as_percent_of_the_mean_size": 0.1, "mean_absolute_difference_in_changes_between_members_as_percent_of_their_mean_size": 15.8}, "PBEsol against r²SCAN": {"on_each_member's_sign": {"agree": 2, "disagree": 0}, "on_each_pair's_order": {"agree": 1, "disagree": 0}, "mean_difference": -0.145, "mean_absolute_difference_as_percent_of_the_mean_size": 0.1, "mean_absolute_difference_in_changes_between_members_as_percent_of_their_mean_size": 15.8}}}, {"quantity": "shift of the named atom's line from the free molecule's, in eV", "methods_and_checks": ["Plane-wave PAW DFT in VASP 6.6.1, as the difference of total energies with and without a core hole, corrected on a surface for the hole's periodic images. Each functional takes the same structure, which r²SCAN+rVV10 in our DFT code relaxed, mostly from a learned potential's proposal. Each element's binding energies are tied to one measured line, so the functionals' agreement on their size shows little, and it's their changes between members that test them. The runs have a frozen core, and on our test molecules r²SCAN's 2p shifts of Al, Si, P and S were on average 6 to 7% larger than all-electron PySCF's, by up to 0.6 eV, and some metals' were off by as large a share or more. A small shift whose initial- and final-state parts nearly cancel can be off by a larger one. A member with unlike atoms of an element gives the sort that its note names. Unless the quantity names an element, that atom can be of another element from one member to the next, as the one that binds comes first. Outside metals each face has its own zero, its vacuum level, so a change of binding energy between faces includes that of their potentials, and spectra wouldn't show it as it stands. Members can differ in their site and coverage, and their own records have the known errors."], "members": [{"member": "SiH2Cl2", "note": "2p3/2 of Si in ClH2Si, bonded to 2 H and Cl, and to N of the surface; counted from free SiH2Cl2's Si bonded to 2 H and 2 Cl; its sort is unchecked against measurements", "r²SCAN": -2.68, "HSE06": -2.66, "PBEsol": -2.7}, {"member": "SiH2I2", "note": "2p3/2 of Si in H2ISi, bonded to 2 H and I, and to N of the surface; counted from free SiH2I2's Si bonded to 2 H and 2 I; its sort is unchecked against measurements", "r²SCAN": -1.68, "HSE06": -1.64, "PBEsol": -1.78}], "agreement": {"margin": 0.1, "all methods": {"on_each_member's_sign": {"agree": 2, "disagree": 0}, "on_each_pair's_order": {"agree": 1, "disagree": 0}}, "HSE06 against r²SCAN": {"on_each_member's_sign": {"agree": 2, "disagree": 0}, "on_each_pair's_order": {"agree": 1, "disagree": 0}, "mean_difference": 0.03, "mean_absolute_difference_as_percent_of_the_mean_size": 1.4, "mean_absolute_difference_in_changes_between_members_as_percent_of_their_mean_size": 2.0}, "PBEsol against r²SCAN": {"on_each_member's_sign": {"agree": 2, "disagree": 0}, "on_each_pair's_order": {"agree": 1, "disagree": 0}, "mean_difference": -0.06, "mean_absolute_difference_as_percent_of_the_mean_size": 2.8, "mean_absolute_difference_in_changes_between_members_as_percent_of_their_mean_size": 8.0}}}]}